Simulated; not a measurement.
{"formula": "Ca2InNbO6", "space_group": "P2_1/c", "property": "relaxed structure and ground state", "method": {"name": "r²SCAN+rVV10", "program": "dft", "in_general": "The crystal is relaxed with density functional theory in a plane-wave PAW code, using r²SCAN+rVV10, with spin. That is r²SCAN, a meta-GGA functional, with the nonlocal rVV10 term for dispersion forces. DFT starts from a learned potential's guess (PET-MAD or PET-OMat) where that lies near the starting structure, and from the starting structure too where the guess goes far. A few collinear magnetic orders are tried wherever a moment survives, and the relaxation keeps the starting symmetry unless such an order lowers it. All this is at 0 K, for perfectly ordered crystals, without zero-point energy, spin–orbit coupling or a Hubbard U."}, "structure": {"cell": {"a": 5.495, "b": 5.71, "c": 9.63, "beta": 124.97}, "sites": [["Ca", "4e", 0.2623, -0.0561, 0.7475], ["In", "2a", 0, 0, 0], ["Nb", "2d", 0.5, 0, 0.5], ["O", "4e", 0.1539, -0.0408, 0.2607], ["O", "4e", 0.2591, 0.1894, 0.5519], ["O", "4e", 0.3748, 0.7116, 0.5599]], "relaxed_in": "r²SCAN+rVV10", "starting_structure": "a measured one from the Crystallography Open Database", "before_relaxation": {"space_group": "P2_1/c", "cell": {"a": 5.528, "b": 5.711, "c": 9.666, "beta": 124.89}, "sites": [["Ca", "4e", 0.25, 0, 0.75], ["In", "2a", 0, 0, 0], ["Nb", "2d", 0.5, 0, 0.5], ["O", "4e", 0.1573, 0, 0.2613], ["O", "4e", 0.2613, 0.1867, 0.552], ["O", "4e", 0.3653, 0.7093, 0.552]]}}, "values": {"volume_Å3_per_atom": 12.38, "density_g_per_cm3": 5.15, "formation_energy_eV_per_atom": -2.961, "cohesive_energy_eV_per_atom": 6.05, "band_gap_eV": 4.06, "least_direct_gap_eV": 4.26, "magnetic_order": "none"}, "measured": ["The calculation began from the structure of COD 1533610 (Journal of Solid State Chemistry 177 979 2004)."], "notes_on_the_results": {"notes": ["Relaxed Ca₂InNbO₆: space group P2_1/c, 20 atoms in the primitive cell, 12.38 Å³ per atom, 5.15 g/cm³", "Neighbours: Ca has 8 O at 2.31 to 2.84 Å [1 more O at 3.30 Å]. In has 6 O (4 at 2.15 and 2 at 2.16 Å) [InO₆ octahedron, angles 87 to 93°]. Nb has 6 O (2 at 1.98 and 4 at 1.99 Å) [NbO₆ octahedron]. O1 has 1 Nb at 1.99 Å, 1 In at 2.15 Å and 2 Ca at 2.31 and 2.40 Å. O2 has 1 Nb at 1.98 Å, 1 In at 2.15 Å and 3 Ca (1 at 2.34, 1 at 2.63 and 1 at 2.76 Å). O3 has 1 Nb at 1.99 Å, 1 In at 2.16 Å and 3 Ca (1 at 2.35, 1 at 2.59 and 1 at 2.84 Å). The shortest Ca–In distance is 3.20 Å, Ca–Nb 3.23 Å, Ca–Ca 3.85 Å and In–Nb 3.95 Å.", "DFT ends in this structure both from the starting structure and from a learned potential's guess.", "Formation energy: −2.961 eV per atom, from fcc Ca (space group Fm-3m), fcc In (space group Fm-3m), bcc Nb (space group Im-3m) and O₂ molecules.", "Magnetism: no moments survive from a start with parallel spins.", "Band gap (r²SCAN+rVV10): 4.06 eV, indirect, from a point near k = (0.26, 0.32, −0.15) to Γ. The least direct gap is 4.26 eV, at a point near k = (0.06, 0, 0.01). Here k is in the reciprocal axes of the conventional cell."]}, "run_times": {"this_calculation": ["The learned potential PET-MAD, first guess at the structure, which DFT may not use (20 atoms): 15 s on 4 vCPUs (AMD EPYC).", "r²SCAN+rVV10 single point, 3 runs (20 atoms): from 7 s (150 k-points) to 25 s (36 k-points, spin-polarised) on 16 vCPUs (AMD EPYC), summing to 43 s.", "r²SCAN+rVV10 relaxation, 2 runs (20 atoms): 24 s (24 k-points, 7 steps) and 30 s (36 k-points, 5 steps) on 16 vCPUs.", "r²SCAN+rVV10 single point with band energies, 3 runs (20 atoms, 36 k-points): from 19 s (bands at 37 k-points) to 21 s (bands at 92 k-points) on 16 vCPUs, summing to 60 s.", "Together these used 43 vCPU-minutes."]}}